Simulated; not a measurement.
{"formula": "Ba2CuF6", "space_group": "Cmce", "property": "effective masses", "method": {"name": "r²SCAN without spin–orbit coupling or phonons, as the bare bands' conductivity masses, averaged over each edge's carriers at 300 K", "program": "The DFT code and BoltzTraP2 26.3.1"}, "notes": ["A carrier's mass is the harmonic mean over directions.", "The distance to the next band is the least at one k-point, among the states within 0.1 eV of the edge.", "A density-of-states mass is that of one band with both spins which would hold as many carriers.", "The moments are held in their order, which a real crystal may have lost at 300 K. Another order, even of nearly the same energy, can halve or double a heavy mass.", "Values are capped at 50 mₑ. A heavier mass is only rough, and the interpolation's noise can make it far too light.", "Coordinates of k are in the reciprocal axes of the conventional cell.", "The remaining notes are on the crystal's structure and ground state.", "r²SCAN can choose the wrong magnetic order, or give one to a crystal that really has none."], "caution": "Some of these results are doubtful; see the notes after them.", "structure": {"cell": {"a": 15.785, "b": 5.831, "c": 5.924}, "sites": [["Ba", "8d", 0.35, 0, 0], ["Cu", "4a", 0, 0, 0], ["F", "8d", 0.1188, 0, 0], ["F", "8e", 0.25, 0.248, 0.25], ["F", "8f", 0, 0.2843, 0.1687]], "relaxed_in": "r²SCAN", "starting_structure": "a measured one from the Crystallography Open Database"}, "values": {"electron_mass_mₑ": 13, "electron_masses_by_direction_mₑ": {"along c": 8.1, "along b": 9.3, "along a": "over 50"}, "electron_density_of_states_mass_mₑ": 13, "effective_density_of_conduction_states_at_300_K_per_cm3": 1.2e+21, "conduction_bottom_at": "near k = (1, 0, 0.3)", "distance_to_the_next_conduction_band_of_its_spin_eV": 0.0, "distance_to_the_conduction_bottom_of_the_other_spin_eV": 3.44, "hole_mass_mₑ": 8.0, "hole_masses_by_direction_mₑ": {"along c": 5.2, "along b": 5.5, "along a": "over 50"}, "hole_density_of_states_mass_mₑ": 8.7, "effective_density_of_valence_states_at_300_K_per_cm3": 6.5e+20, "valence_top_at": "Γ", "distance_to_the_next_valence_band_of_its_spin_eV": 0.27, "distance_to_the_valence_top_of_the_other_spin_eV": 0.38}, "ground_state": {"method": "r²SCAN", "program": "dft", "energy_above_hull_meV_per_atom": 0, "magnetic_order": "ferromagnetic", "kind_of_order_is_decided_in_this_method": false}, "notes_on_the_results": {"notes": ["Electrons, whose edge lies at a point near k = (1, 0, 0.3): 8.06 mₑ along c, 9.28 along b and 400 along a, with a harmonic mean of 12.8. Their density-of-states mass, that of one band with both spins which would hold as many carriers as all their valleys do, is 13.0 mₑ. At the edge's own wavevector, the next band of its spin lies 0.14 eV higher. Among the states within 0.1 eV of the edge, that vertical distance falls to zero. The other spin's edge lies about 3.44 eV higher.", "Holes, whose edge lies at Γ: 5.22 mₑ along c, 5.49 along b and 620 along a, with a harmonic mean of 7.99. Their density-of-states mass, that of one band with both spins which would hold as many carriers as all their valleys do, is 8.73 mₑ. At the edge's own wavevector, the next band of its spin lies 0.62 eV lower. Among the states within 0.1 eV of the edge, that vertical distance falls to about 0.27 eV. The other spin's edge lies about 0.38 eV lower.", "HSE06 puts the conduction bottom at zone-boundary point k = (1, 0, 0), so the electrons' masses may differ from these.", "HSE06 puts the valence top at zone-boundary point k = (1, 0, 0), so the holes' masses may differ from these.", "The gap of these bands, 1.65 eV, is well under HSE06's, 4.75, but HSE06 can overstate the gaps of such compounds, so either may be the nearer.", "The remaining notes are on the crystal's structure and ground state.", "The crystal's relaxation moved far from the starting structure.", "The magnetic order is undecided, since the lowest states are too close to rank with confidence.", "Without a U, the gap in r²SCAN of a compound with moments on an open d shell can be several times too narrow."], "on_the_method": {"known_error": "We have no test on magnets or on bands as narrow as its electrons' and holes', whose masses depend strongly on the functional, and whose real carriers often hop as small polarons."}}, "run_times": {"this_property": ["r²SCAN single point with band energies, 7 runs (18 atoms, 160 k-points, spin-polarised): from 17 s (bands at 2 k-points) to 94 s (bands at 320 k-points) on 16 vCPUs, summing to 5.5 min.", "BoltzTraP2, band interpolation and Boltzmann transport (18 atoms, 5 bands, 438 irreducible k-points): 12 s on 4 vCPUs (Intel Xeon).", "Together these used 89 vCPU-minutes."]}}